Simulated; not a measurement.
{"formula": "Ni6PdO8", "space_group": "Fm-3m", "property": "band gap and magnetic moments under pressure", "method": {"name": "r²SCAN+U (U = 2.4 eV on Ni), from cells of slightly less and more volume with the shape and atoms relaxed, at 0 K", "program": "dft", "known_error": "In our tests of r²SCAN on nine mostly stiff crystals without moments, the gap's dE/d ln V was on average 1.0 eV from the measured one and its dE/dP 7 meV per GPa, though a soft crystal's error per GPa can be many times that, and those tests say nothing of a magnet's slopes."}, "notes": ["The remaining notes are on the crystal's structure and ground state.", "In our tests on oxides of divalent Mn or Ni, the gap in r²SCAN with a U was mostly too narrow, by up to 1.8 eV.", "r²SCAN+U can choose the wrong magnetic order, or give one to a crystal that really has none."], "caution": "Some of these results are doubtful; see the notes after them.", "values": {"gap_slope_with_pressure_meV_per_GPa": -10.6, "gap_slope_with_log_volume_eV": 1.91, "least_direct_gap_slope_with_log_volume_eV": 0.71, "log_moment_slope_with_log_volume": 0.12, "hydrostatic_bulk_modulus_GPa": 180}, "structure": {"cell": {"a": 8.391}, "sites": [["Ni", "24d", 0, 0.25, 0.25], ["Pd", "4a", 0, 0, 0], ["O", "8c", 0.25, 0.25, 0.25], ["O", "24e", 0.2373, 0, 0]], "relaxed_in": "r²SCAN+U (U = 2.4 eV on Ni)", "starting_structure": "a calculated one from the Open Quantum Materials Database"}, "ground_state": {"method": "r²SCAN+U", "program": "dft", "energy_above_hull_meV_per_atom": 1, "band_gap_eV": 2.09, "magnetic_order": "antiferromagnetic"}, "notes_on_the_results": {"notes": ["With 2% less and more volume (steps of 0.02 in ln V), and the shape and atoms relaxed, in the same magnetic order, the pressure changes by +3.75 and −3.44 GPa, which is a bulk modulus of 180 GPa.", "The r²SCAN+U gap changes by −40 meV when squeezed and by +36 meV when stretched, so dE/d ln V is 1.91 eV and dE/dP is −10.6 meV per GPa.", "The least direct gap changes by −16 meV when squeezed and by +12 meV when stretched, so its dE/d ln V is 0.71 eV and its dE/dP is −4.0 meV per GPa.", "The integral of the spin density's size, which is 0.73 μB per atom, changes by −0.24% when squeezed and by +0.22% when stretched, so d ln m/d ln V is 0.12.", "A slope of under 1 eV in the volume is within the method's error, so even its sign is unsure."]}, "run_times": {"this_property": ["r²SCAN+U relaxation in a fixed cell, 5 runs (15 atoms, 7×7×7 k-mesh, spin-polarised): from 9 s (1 step) to 14 s (3 steps) on 16 vCPUs (AMD EPYC), summing to 55 s.", "r²SCAN+U single point with band energies, 3 runs (15 atoms, 7×7×7 k-mesh, bands at 38 k-points, spin-polarised): 9 to 13 s each on 16 vCPUs (AMD EPYC), summing to 33 s.", "Together these used 23 vCPU-minutes."]}}